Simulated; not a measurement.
{"formula": "FeMoO4", "space_group": "C2/m", "property": "orbital make-up of the electronic states", "method": {"name": "r²SCAN+U (U = 2.5 eV on Fe and 2.7 eV on Mo), with Löwdin's projections of the states", "program": "our DFT code", "known_error": "In our tests on eleven compounds of Cr to Ni, VASP's U, which acts on other orbitals than our DFT code's, gave the d states 1 to 9 points more of the valence edge, in one made the lowest empty state another band's, and moved the d states' centre up by up to 0.4 eV and the anion's p down by up to 0.6 in the five where those were compared, while another choice of orbitals often changes a share by 10 to 60% of itself."}, "notes": ["Our DFT code projects the states on free atoms' orbitals, made orthogonal by Löwdin's method, and our own script averages over energy, so counts and shares are approximate.", "A shell's centre is the mean energy of the middle 80% of its filled states, over all its element's atoms, and its marks are the means around their 10% and 90% points. Its count includes its share of the bonds, so a formally empty shell has one too.", "What a shell has below the lowest energy that is counted, as in the 2s bands of N, O and F, is left out, so its count can be short.", "Energies are from the valence-band top, and states are counted down to −12 eV. A shell may have gaps between its marks, so its centre is a mean and needn't be a level. Weight in a distant band can pull a mark far out, and the centre too.", "The U lowers the filled states of the shell that it acts on and raises the empty ones, so these figures depend on its size.", "The shares of the highest filled and the lowest empty state are means over any states that are degenerate with them. Those within 0.3 eV can differ, since a flatter band nearby can outweigh that state.", "The rest of the states lies in shells that aren't named, such as most elements' outer s, or in no orbital, as between the atoms. Most metals' empty p shells aren't projected on, so their neighbours' counts and shares take in part of that weight.", "The remaining notes are on the crystal's structure and ground state.", "A crystal with this formula and space group has been made, but this one began from another, predicted structure, and needn't have the same arrangement of atoms.", "In our tests on oxides, the gap in r²SCAN with a U missed measured ones by 0.5 eV on average, and was about as often too wide as too narrow.", "r²SCAN+U can choose the wrong magnetic order, or give one to a crystal that really has none."], "caution": "The crystal's structure or ground state is in some doubt; see the notes after the results.", "structure": {"cell": {"a": 9.849, "b": 9.015, "c": 7.654, "beta": 114.14}, "sites": [["Fe", "4g", 0, 0.1958, 0], ["Fe", "4i", 0.1931, 0, 0.3451], ["Mo", "4h", 0, 0.2164, 0.5], ["Mo", "4i", 0.2153, 0, 0.8591], ["O", "4i", 0.15, 0, 0.0606], ["O", "4i", 0.1528, 0, 0.586], ["O", "8j", 0.0095, 0.1493, 0.7386], ["O", "8j", 0.1517, 0.3342, 0.5711], ["O", "8j", 0.1656, 0.3486, 0.0804]], "relaxed_in": "r²SCAN+U (U = 2.5 eV on Fe and 2.7 eV on Mo)", "starting_structure": "a calculated one from the Alexandria database"}, "values": {"filled_shells": {"Fe 3d": {"electrons_per_atom": 6.1, "centre_eV": -3.66, "lower_mark_eV": -6.6, "upper_mark_eV": -0.5}, "Mo 4d": {"electrons_per_atom": 3.3, "centre_eV": -5.89, "lower_mark_eV": -7.3, "upper_mark_eV": -3.6}, "O 2p": {"electrons_per_atom": 4.9, "centre_eV": -4.4, "lower_mark_eV": -6.9, "upper_mark_eV": -2.3}}, "shares_within_0.3_eV_of_the_valence_band_top_percent": {"Fe 3d": 84, "O 2p": 10, "Mo 4d": 5, "the rest": 1}, "shares_within_0.3_eV_of_the_conduction_band_bottom_percent": {"Mo 4d": 53, "O 2p": 28, "Fe 3d": 11, "the rest": 7}, "shares_of_the_highest_filled_state_percent": {"Fe 3d": 85, "O 2p": 11, "Mo 4d": 3, "the rest": 1}, "shares_of_the_lowest_empty_state_percent": {"Mo 4d": 55, "O 2p": 28, "Fe 3d": 8, "the rest": 8}}, "ground_state": {"method": "r²SCAN+U", "program": "our DFT code", "energy_above_hull_meV_per_atom": 23, "magnetic_order": "antiferromagnetic"}, "notes_on_the_results": {"notes": ["The remaining notes are on the crystal's structure and ground state.", "Another structure of this formula, one built by analogy with a form of MnMoO₄, in space group P2/c, lies 15 meV per atom below the crystal.", "The electrons with a U may settle in several states, and this is the lowest that a search found in this cell."]}, "run_times": {"this_property": ["Our DFT code, r²SCAN+U single point with density of states (48 atoms, 48 k-points, 384-point k-mesh for the density of states, spin-polarised): 4.8 min on 16 vCPUs (AMD EPYC)."]}}